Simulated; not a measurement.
{"material": "amorphous SiO₂/largely crystalline HfO₂ with an oxide layer of 75% U and 25% Be", "family": "dipole layers between amorphous silica and largely crystalline hafnia", "design": {"dopant": "Be", "codopant": "U", "share": 75}, "added_cations_1e14_per_cm2": {"Be": 1.81, "U": 5.44}, "method": "Learned potentials made this structure. NEP89 quenched the two films, and PET-MAD relaxed them, and then, with every mass set to 25 u, melted the middle of the stack at 5000 K, held it at 3200 K for 4.5 ps, cooled it to 1400 K in 9 ps and then to 100 K, and relaxed it. r²SCAN at 500 eV (PAW, Γ point, dipole correction) then relaxed it for up to 12 steps, towards 0.12 eV/Å. Atoms tagged 0 stayed where the potentials put them, and those tagged 2 moved as one body. The undoped stacks' and crystalline oxides' values were calculated beforehand in the DFT code, with the same PAW files. A threshold shift is the vacuum step of a blank, which is the same stack with a layer of HfO₂, less this stack's.", "check_against_measurements": "This method missed its check: for six elements, differences between mean shifts were 0.32 V off, where 0.25 was allowed and predicting no change gives 0.44. That supports a large change's direction, and not its size. The other quantities are unchecked. No measured shift was compared for Be. No measured shift was compared for U.", "limits": "There is no silicon channel, gate metal or fixed charge, and the layer was put at the interface by hand. The potentials have no explicit long-range electrostatics. PET-MAD's energies favour large dipoles more than r²SCAN's do, so it probably exaggerates differences between layers. The slab's free faces can set its gap. The melt's height is fixed by an assumed volume for each oxide, which the added thickness mostly repeats.", "note": "This is one small glass. Its step scatters from glass to glass by 0.6 to 1.2 V, depending on the layer, so only the mean of many is a prediction. A state's shares are as the DFT code divides it among the atoms, and another division would give other shares.", "zero_of_the_shifts": "The blank only adds HfO₂ to HfO₂, which should shift nothing, yet its vacuum step lies 0.26 ± 0.05 V from that of the stack with no layer, for an unknown cause. So the zero of these shifts is unsure by about that much, and those from the blank were mostly more negative than the measured ones. This layer's mean shift is negative from the blank and positive from the stack with no layer, so the calculation doesn't show which way it moves a threshold.", "threshold_shift_of_all_cells_V": {"mean": -0.044, "standard_error": 0.062, "cells": 123, "mean_from_the_stack_with_no_layer": 0.228}, "r2SCAN": {"vacuum_step_hafnia_less_silica_eV": -1.227, "slab_gap_eV": 1.371, "highest_filled_state_shares": {"Si": 0.0, "O": 0.95, "Hf": 0.04, "U": 0.0, "Be": 0.0}, "lowest_empty_state_shares": {"Si": 0.0, "O": 0.09, "Hf": 0.0, "U": 0.91, "Be": 0.0}, "threshold_shift_V": -0.639, "largest_force_left_eV_per_angstrom": 0.548, "dopants": {"Be": {"effective_coordination_number": 3.35, "oxygen_bond_angstrom": 1.572, "share_of_its_oxygens_on_Si": 0.67, "share_of_its_oxygens_on_Hf": 0.33}, "U": {"effective_coordination_number": 4.88, "oxygen_bond_angstrom": 2.046, "share_of_its_oxygens_on_Si": 0.03, "share_of_its_oxygens_on_Hf": 0.87}}, "Si_O_Si_bridges": 43, "oxygens_on_one_Si": 10, "O_O_bonds": 0}, "structure_from_the_learned_potentials": {"cell_angstrom": [10.5, 10.5, 30.0], "elements": "Si O O O O Si O Si O O O O O O O O Si O O O O Si Si O Si Si Si Si O O O O O O O O O Si O O O Si Si O O O Si O Si Si Si Si O O Si O O O O O O O Si Si O O Si Si O Si O O O O O O O Hf O O O O O O Hf Hf Hf Hf Hf Hf Hf O O Hf Hf Hf Hf Hf Hf Hf Hf Hf Hf O O O O O Hf O O O Hf O O Hf O O O O O O O O O O O O O Hf O O Hf O O O O O Hf O O O O O U Be O O U O Be O O O U O O O O O O O O U O O U O O U O O", "tags": "0000011001100101111111111000100010000001101111100111010010010100111111102211121211121211122221211111122122122111212211122212221222112222111221121111111111111111111111111111", "positions_angstrom": [[9.438, 1.567, 7.47], [3.667, 6.087, 7.629], [10.252, 8.343, 5.85], [7.912, 2.169, 7.623], [0.241, 3.894, 8.751], [1.319, 9.008, 13.184], [8.149, 0.024, 17.652], [0.986, 3.529, 7.378], [6.335, 0.138, 7.384], [7.274, 7.344, 9.966], [5.058, 2.045, 15.152], [3.45, 8.221, 9.153], [4.907, 9.695, 5.493], [3.672, 1.188, 10.91], [9.073, 8.654, 8.349], [8.562, 5.91, 20.082], [4.642, 4.738, 12.021], [6.117, 1.369, 11.775], [4.973, 4.1, 13.468], [1.983, 10.35, 12.522], [1.167, 8.7, 18.054], [6.713, 0.456, 12.97], [10.045, 1.52, 10.466], [3.233, 5.508, 12.076], [10.47, 5.178, 9.77], [6.342, 1.71, 7.74], [2.511, 9.424, 8.563], [1.383, 8.343, 6.053], [4.083, 8.004, 15.943], [2.467, 2.821, 7.5], [5.47, 8.047, 7.433], [5.261, 2.635, 6.924], [8.765, 2.393, 10.775], [9.355, 0.16, 6.689], [1.267, 4.969, 6.704], [10.402, 2.577, 6.614], [9.43, 6.233, 9.09], [3.481, 10.419, 5.904], [10.253, 1.352, 8.864], [1.89, 10.176, 9.825], [10.192, 9.063, 13.183], [2.72, 5.62, 6.383], [6.51, 5.962, 10.334], [1.286, 5.907, 10.397], [5.768, 1.806, 9.261], [7.651, 9.721, 12.42], [4.183, 3.299, 14.626], [7.583, 8.795, 6.104], [6.082, 9.27, 6.569], [5.081, 1.969, 10.704], [4.777, 0.421, 15.213], [8.811, 7.633, 9.565], [2.229, 6.995, 5.619], [1.067, 1.864, 11.021], [9.071, 9.065, 6.76], [2.196, 9.582, 5.334], [3.929, 8.253, 18.433], [1.453, 8.596, 7.659], [3.56, 4.339, 5.716], [10.038, 0.134, 19.658], [3.37, 10.364, 7.545], [9.436, 8.148, 10.943], [4.518, 7.212, 8.442], [3.714, 2.834, 6.403], [9.762, 0.099, 11.131], [5.895, 5.801, 11.883], [9.177, 9.386, 11.963], [1.809, 6.247, 11.907], [5.406, 10.395, 13.795], [2.164, 0.657, 11.105], [7.268, 4.605, 10.041], [3.457, 1.497, 5.473], [0.373, 9.804, 22.639], [3.878, 2.03, 22.848], [10.291, 5.257, 18.257], [5.859, 2.375, 17.604], [4.574, 5.018, 18.292], [7.376, 0.558, 24.228], [9.248, 3.63, 21.039], [7.372, 9.804, 22.641], [1.831, 6.253, 16.267], [5.63, 3.3, 20.989], [6.573, 6.327, 16.611], [5.624, 6.965, 24.659], [3.953, 9.447, 20.318], [3.876, 0.556, 24.227], [0.32, 5.442, 15.084], [8.946, 2.548, 14.754], [7.386, 4.183, 20.44], [2.124, 8.395, 23.124], [9.125, 3.148, 23.144], [9.123, 4.522, 24.613], [2.126, 1.708, 24.663], [7.242, 7.453, 20.518], [5.625, 8.395, 23.124], [0.428, 9.044, 20.513], [4.017, 4.542, 20.429], [1.595, 1.798, 15.612], [5.958, 4.358, 16.974], [2.751, 4.825, 17.373], [5.725, 8.493, 17.446], [7.374, 5.815, 24.238], [3.874, 5.815, 24.238], [5.976, 5.775, 20.514], [9.124, 6.964, 24.659], [5.623, 9.769, 24.591], [7.632, 1.414, 13.892], [2.122, 4.522, 24.612], [5.626, 3.147, 23.144], [5.5, 8.341, 21.042], [3.165, 0.288, 15.575], [2.357, 5.283, 19.276], [0.374, 5.814, 24.237], [0.874, 0.905, 17.395], [3.873, 4.555, 22.658], [0.375, 0.558, 24.227], [1.962, 0.315, 20.511], [5.879, 9.772, 18.977], [0.292, 2.794, 19.159], [0.374, 4.556, 22.657], [5.624, 4.523, 24.612], [7.375, 4.557, 22.658], [5.59, 10.132, 16.368], [0.375, 2.033, 22.848], [9.127, 9.767, 24.592], [2.123, 6.964, 24.657], [9.044, 8.426, 21.018], [3.875, 7.278, 22.842], [0.374, 7.278, 22.84], [9.125, 8.394, 23.124], [7.445, 7.735, 18.523], [7.608, 2.138, 19.626], [2.126, 3.147, 23.144], [9.126, 1.707, 24.666], [7.374, 7.278, 22.841], [7.377, 2.033, 22.849], [2.715, 2.832, 14.263], [0.489, 6.82, 20.304], [8.485, 6.102, 17.85], [5.628, 1.707, 24.666], [2.126, 9.77, 24.592], [7.453, 4.478, 18.333], [5.086, 0.651, 20.871], [3.87, 9.803, 22.639], [0.308, 4.925, 20.237], [9.673, 5.228, 12.572], [6.675, 7.72, 14.334], [3.86, 2.774, 19.448], [9.259, 1.352, 18.276], [0.614, 3.704, 15.776], [8.397, 3.817, 10.628], [10.486, 1.361, 14.608], [8.744, 2.544, 16.74], [9.192, 6.268, 15.898], [5.64, 1.393, 19.237], [1.924, 7.817, 12.233], [3.608, 0.392, 18.643], [4.19, 4.422, 15.838], [8.555, 6.377, 12.885], [5.15, 6.213, 9.513], [2.309, 8.419, 20.992], [4.706, 3.544, 10.949], [2.483, 2.857, 17.301], [7.322, 6.031, 14.366], [0.738, 5.698, 13.042], [2.115, 3.572, 21.021], [2.473, 8.534, 16.717], [9.345, 4.308, 13.861], [1.614, 8.704, 14.762], [2.072, 1.704, 19.102], [7.122, 4.191, 15.209], [9.671, 4.671, 11.098]]}, "structure_after_r2SCAN": {"cell_angstrom": [10.5, 10.5, 30.0], "elements": "Si O O O O Si O Si O O O O O O O O Si O O O O Si Si O Si Si Si Si O O O O O O O O O Si O O O Si Si O O O Si O Si Si Si Si O O Si O O O O O O O Si Si O O Si Si O Si O O O O O O O Hf O O O O O O Hf Hf Hf Hf Hf Hf Hf O O Hf Hf Hf Hf Hf Hf Hf Hf Hf Hf O O O O O Hf O O O Hf O O Hf O O O O O O O O O O O O O Hf O O Hf O O O O O Hf O O O O O U Be O O U O Be O O O U O O O O O O O O U O O U O O U O O", "tags": "0000011001100101111111111000100010000001101111100111010010010100111111102211121211121211122221211111122122122111212211122212221222112222111221121111111111111111111111111111", "positions_angstrom": [[9.438, 1.567, 7.47], [3.667, 6.087, 7.629], [10.252, 8.343, 5.85], [7.912, 2.169, 7.623], [0.241, 3.894, 8.751], [1.471, 8.957, 13.146], [8.499, -0.371, 17.202], [0.986, 3.529, 7.378], [6.335, 0.138, 7.384], [7.323, 7.388, 10.022], [5.336, 1.965, 15.13], [3.45, 8.221, 9.153], [4.907, 9.695, 5.493], [3.709, 1.191, 10.894], [9.073, 8.654, 8.349], [8.892, 5.322, 19.866], [4.746, 4.72, 11.967], [6.164, 1.27, 11.739], [5.154, 4.007, 13.363], [2.075, 10.342, 12.524], [1.646, 8.308, 18.038], [6.841, 0.317, 12.857], [10.082, 1.51, 10.471], [3.312, 5.449, 12.038], [10.507, 5.198, 9.747], [6.342, 1.71, 7.74], [2.511, 9.424, 8.563], [1.383, 8.343, 6.053], [4.403, 7.857, 15.606], [2.467, 2.821, 7.5], [5.47, 8.047, 7.433], [5.261, 2.635, 6.924], [8.827, 2.406, 10.836], [9.355, 0.16, 6.689], [1.267, 4.969, 6.704], [10.402, 2.577, 6.614], [9.43, 6.233, 9.09], [3.481, 10.419, 5.904], [10.253, 1.352, 8.864], [1.903, 10.179, 9.831], [10.336, 8.998, 13.151], [2.72, 5.62, 6.383], [6.557, 5.997, 10.337], [1.357, 5.916, 10.325], [5.804, 1.78, 9.258], [7.741, 9.547, 12.334], [4.365, 3.105, 14.424], [7.583, 8.795, 6.104], [6.082, 9.27, 6.569], [5.128, 1.935, 10.694], [5.043, 0.286, 15.186], [8.848, 7.639, 9.566], [2.229, 6.995, 5.619], [1.098, 1.852, 11.035], [9.071, 9.065, 6.76], [2.196, 9.582, 5.334], [4.408, 7.734, 18.112], [1.453, 8.596, 7.659], [3.56, 4.339, 5.716], [10.334, -0.488, 19.305], [3.37, 10.364, 7.545], [9.569, 8.076, 10.929], [4.518, 7.212, 8.442], [3.714, 2.834, 6.403], [9.798, 0.076, 11.123], [5.922, 5.858, 11.868], [9.307, 9.315, 11.938], [1.937, 6.264, 11.808], [5.597, 10.259, 13.76], [2.208, 0.656, 11.106], [7.338, 4.643, 10.092], [3.457, 1.497, 5.473], [0.701, 9.18, 22.398], [4.206, 1.406, 22.606], [10.707, 4.683, 18.04], [6.216, 1.854, 17.474], [4.792, 4.331, 18.105], [7.704, -0.066, 23.987], [9.58, 3.064, 20.81], [7.7, 9.18, 22.4], [2.142, 6.147, 16.214], [5.987, 2.665, 20.742], [6.531, 5.881, 16.418], [5.952, 6.341, 24.418], [4.264, 8.814, 20.096], [4.204, -0.068, 23.986], [0.666, 5.314, 14.976], [9.108, 2.374, 14.607], [7.704, 3.596, 20.208], [2.452, 7.771, 22.883], [9.453, 2.524, 22.902], [9.451, 3.898, 24.372], [2.454, 1.084, 24.422], [7.558, 6.92, 20.23], [5.953, 7.771, 22.882], [0.736, 8.482, 20.241], [4.394, 3.954, 20.163], [1.89, 1.589, 15.452], [6.115, 3.714, 16.728], [2.854, 4.46, 17.189], [6.232, 8.134, 17.051], [7.702, 5.19, 23.997], [4.202, 5.191, 23.996], [6.288, 5.171, 20.28], [9.452, 6.34, 24.418], [5.951, 9.145, 24.349], [7.812, 1.228, 13.755], [2.45, 3.898, 24.371], [5.954, 2.523, 22.903], [5.804, 7.726, 20.788], [3.444, 0.138, 15.47], [2.675, 4.789, 19.177], [0.702, 5.19, 23.996], [1.2, 0.417, 17.119], [4.201, 3.931, 22.417], [0.704, -0.066, 23.986], [2.254, -0.215, 20.322], [6.426, 9.198, 18.768], [0.544, 2.189, 18.952], [0.702, 3.932, 22.416], [5.952, 3.899, 24.371], [7.703, 3.933, 22.416], [5.801, 9.993, 16.365], [0.703, 1.409, 22.607], [9.456, 9.143, 24.35], [2.451, 6.34, 24.416], [9.363, 7.836, 20.755], [4.203, 6.654, 22.601], [0.702, 6.654, 22.599], [9.453, 7.77, 22.883], [7.826, 7.13, 18.242], [7.98, 1.585, 19.378], [2.455, 2.523, 22.902], [9.454, 1.083, 24.424], [7.702, 6.654, 22.6], [7.705, 1.408, 22.608], [3.016, 2.45, 13.963], [0.784, 6.217, 20.122], [8.887, 5.448, 17.751], [5.956, 1.083, 24.425], [2.454, 9.146, 24.351], [7.618, 3.99, 18.081], [5.443, -0.007, 20.661], [4.198, 9.179, 22.398], [0.676, 4.311, 20.097], [9.895, 5.07, 12.613], [7.271, 7.83, 15.126], [4.212, 2.093, 19.315], [9.62, 0.862, 17.985], [1.419, 3.696, 15.739], [8.466, 3.836, 10.656], [10.74, 1.313, 14.5], [9.155, 2.296, 16.587], [9.438, 5.933, 15.826], [6.016, 0.76, 19.047], [2.091, 7.832, 12.122], [3.937, -0.279, 18.454], [4.288, 4.165, 15.676], [8.627, 6.125, 13.072], [5.214, 6.225, 9.483], [2.623, 7.837, 20.742], [4.8, 3.524, 10.9], [2.789, 2.385, 17.28], [7.462, 5.999, 14.575], [0.879, 5.768, 12.977], [2.396, 2.936, 20.759], [2.888, 8.312, 16.595], [9.905, 4.044, 13.844], [1.824, 8.584, 14.699], [2.409, 1.116, 18.904], [7.436, 3.969, 15.029], [9.76, 4.683, 11.105]]}, "run_times": ["melt and quench of 2 cells with the learned potential PET-MAD, 64 runs (172 atoms): 2,895 to 4,950 s each on 4 vCPUs (AMD EPYC, Intel Xeon).", "r²SCAN relaxation, 128 runs (172 atoms): 465 to 4,455 s each on 16 vCPUs (AMD EPYC, Intel Xeon).", "HSE06 single point, 4 runs (172 atoms): 569 to 924 s each on 16 vCPUs (AMD EPYC)."]}